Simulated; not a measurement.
{"formula": "KNaTl2Br8", "space_group": "I-4", "property": "spin–orbit splittings at the band edges", "method": {"name": "r²SCAN with spin–orbit coupling", "program": "dft", "known_error": "In our tests on 11 semiconductors with no atom heavier than tellurium, r²SCAN's split-off energies were typically 5% under the measured ones (in Carrier and Wei, arXiv:cond-mat/0403409), while its gaps are usually too narrow, and its spin splittings have had only one test against measurement (Sakano et al., arXiv:1205.3005)."}, "notes": ["The bands, and so the gap, were made self-consistent with spin–orbit coupling, with no atom moved.", "The remaining notes are on the crystal's structure and ground state.", "The gap of a halide in r²SCAN+rVV10 is typically 25 to 35% too narrow, by our tests."], "caution": "Some of these results are doubtful; see the notes after them.", "structure": {"cell": {"a": 7.05, "c": 15.859}, "sites": [["K", "2a", 0, 0, 0], ["Na", "2c", 0, 0.5, 0.25], ["Tl", "2b", 0, 0, 0.5], ["Tl", "2d", 0, 0.5, 0.75], ["Br", "8g", 0.1728, 0.2555, 0.4095], ["Br", "8g", 0.1825, 0.7634, 0.833]], "relaxed_in": "r²SCAN+rVV10", "starting_structure": "a calculated one from the Alexandria database"}, "values": {"r²SCAN_gap_without_the_coupling_eV": 1.82, "r²SCAN_gap_with_the_coupling_eV": 1.74, "valence_top_at": "Γ", "conduction_bottom_at": "Γ", "valence_spin_splitting_meV": 0, "valence_spin_splitting_coefficient_α_eV_Å": "under 0.05", "conduction_spin_splitting_meV": 0, "conduction_spin_splitting_coefficient_α_eV_Å": "under 0.05"}, "ground_state": {"method": "r²SCAN+rVV10", "program": "dft", "energy_above_hull_meV_per_atom": 16, "magnetic_order": "none"}, "notes_on_the_results": {"notes": ["Without the coupling, the valence edge at Γ has three levels within 207 meV. With it, the second pair of levels there lies 56 meV lower than the first, and the third 288 meV lower. The closest fit to one threefold level has a split-off energy of 158 meV. That doesn't count as a value, since without the coupling another level lies only 38 meV beyond them, and may be among those pairs.", "Without the coupling, the conduction edge isn't a threefold level that lies clear of the other bands, so it gets no split-off energy.", "Spins at the valence edge: the band's two branches lie within 1 meV of each other. Near Γ they have no splitting that is linear in k, or one with a coefficient under 0.05 eV Å. The fit gives about 0.008, which is too small to be resolved here.", "Spins at the conduction edge: the band's two branches lie within 1 meV of each other. Near Γ they have no splitting that is linear in k, or one with a coefficient under 0.05 eV Å. The fit gives about 0.007, which is too small to be resolved here."]}, "run_times": {"this_property": ["r²SCAN single point, 2 runs (12 atoms): 13 s (32 k-points) and 32 s (128 k-points) on 4 vCPUs (Intel Xeon).", "r²SCAN single point with band energies, 2 runs (12 atoms, 32 k-points): 17 s (bands at 4 k-points) and 28 s (bands at 34 k-points) on 4 vCPUs (Intel Xeon).", "r²SCAN+SOC single point with band energies (12 atoms, 32 k-points, with a search for the band edges over many further k-points): 73 s on 16 vCPUs (Intel Xeon).", "Together these used 25 vCPU-minutes."]}}